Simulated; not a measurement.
{"formula": "Nb8Ru", "space_group": "I4/mmm", "property": "electric field gradients and quadrupole couplings", "method": {"name": "r²SCAN", "program": "dft", "known_error": "In our tests on 74 crystals, 83 quadrupole couplings of various elements lay typically 10% from the measured ones, and within 25% four times in five, though small ones can be far off."}, "notes": ["The gradients are for atoms at rest. Vzz is the tensor's principal value of largest size. A coupling is the size of eQVzz/h, for the isotope's tabulated quadrupole moment Q (Stone, IAEA, INDC(NDS)-0833, 2021). A site's number counts its element's sites in the structure's order."], "caution": "Some of these results are doubtful; see the notes after them.", "structure": {"cell": {"a": 9.788, "c": 3.273}, "sites": [["Nb", "8h", 0.3374, 0.3374, 0], ["Nb", "8i", 0.3309, 0, 0], ["Ru", "2a", 0, 0, 0]], "relaxed_in": "r²SCAN", "starting_structure": "a calculated one from the Open Quantum Materials Database"}, "values": {"sites": {"Nb1": {"Vzz_1e21_V_per_m2": 2.6, "asymmetry": 0.78, "Vzz_axis": "at right angles to c", "isotope": "93Nb", "quadrupole_coupling_size_MHz": 20.1, "highest_NQR_line_MHz": 3.19}, "Nb2": {"Vzz_1e21_V_per_m2": 2.1, "asymmetry": 0.14, "Vzz_axis": "at right angles to c", "isotope": "93Nb", "quadrupole_coupling_size_MHz": 16.2, "highest_NQR_line_MHz": 2.7}, "Ru": {"Vzz_1e21_V_per_m2": 6.96, "asymmetry": 0.0, "isotope": "101Ru", "quadrupole_coupling_size_MHz": 77.5, "highest_NQR_line_MHz": 23.2}}}, "ground_state": {"method": "r²SCAN", "program": "dft", "energy_above_hull_meV_per_atom": 0, "magnetic_order": "none"}, "notes_on_the_results": {"notes": ["By Löwdin's projections, Nb1's d orbitals hold 4.27 electrons, and dxy + dx²−y² − (dxz + dyz)/2 − dz² is −0.14, with z along the axis of Vzz; Nb2's d orbitals hold 4.38 electrons, and dxy + dx²−y² − (dxz + dyz)/2 − dz² is −0.01, with z along the axis of Vzz. These counts move charge from anions to cations, so they compare only between sites with like neighbours, and to about 0.03 electron. A positive imbalance makes Vzz more positive, but uneven p orbitals, which aren't counted, often outweigh it.", "At Ru, a coarser mesh of k-points may change the gradient by up to a quarter, or by 0.04 × 10²¹ V/m² where it is small."]}, "run_times": {"this_property": ["r²SCAN single point with electric field gradients (9 atoms, 2,592 k-points): 11 s on 16 vCPUs (AMD EPYC).", "r²SCAN single point with electric field gradients (9 atoms, 1,280 k-points): 20 s on 4 vCPUs (AMD EPYC).", "r²SCAN single point (9 atoms, 648 k-points): 18 s on 4 vCPUs (AMD EPYC).", "Together these used 5.5 vCPU-minutes."]}}